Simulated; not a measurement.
{"formula": "Rb2NaBiCl6", "space_group": "P2_1/c", "property": "refractive index and optical absorption", "method": {"name": "r²SCAN+rVV10 by independent particles, moved to HSE06's gap, without excitons, local fields, phonons or spin–orbit coupling", "program": "dft", "known_error": "In our tests on 54 crystals with direct gaps over 1.2 eV, it missed the refractive index measured below the gap by 3% on average, while Abbe numbers were about a quarter too high, and absorption near the edge was often only half the measured."}, "notes": ["The onsets share the error of HSE06's gap. In our tests on 56 compounds of Tl, Pb or Bi, HSE06 without spin–orbit coupling missed the measured gap by 0.5 eV on average, and was usually too wide.", "Coordinates of k are in the reciprocal axes of the conventional cell.", "The remaining notes are on the crystal's structure and ground state.", "Without spin–orbit coupling, the gap in r²SCAN+rVV10 of a compound of Pb, Bi or Po can be far wider than the real one, as it is in PbTe and Bi₂Te₃.", "With spin–orbit coupling a gap in r²SCAN+rVV10 is usually too narrow, so it needn't be nearer the real one than the gap without."], "caution": "Some of these results are doubtful; see the notes after them.", "structure": {"cell": {"a": 7.317, "b": 7.653, "c": 12.843, "beta": 124.32}, "sites": [["Rb", "4e", 0.2293, 0.0663, 0.7498], ["Na", "2a", 0, 0, 0], ["Bi", "2d", 0.5, 0, 0.5], ["Cl", "4e", 0.1574, 0.197, 0.4594], ["Cl", "4e", 0.2671, 0.7032, 0.4612], ["Cl", "4e", 0.3296, 0.0121, 0.2509]], "relaxed_in": "r²SCAN+rVV10", "starting_structure": "a calculated one from the Alexandria database"}, "values": {"refractive_index_at_long_wavelengths": 1.79, "electronic_permittivity": 3.2, "refractive_index_at_589_nm": 1.84, "birefringence_at_long_wavelengths": 0.006, "birefringence_at_589_nm": 0.007, "abbe_number": 25, "onset_of_direct_absorption_at_1_per_μm_eV": 4.97, "onset_above_band_gap_eV": 0.14, "onset_of_direct_absorption_at_10_per_μm_eV": 5.07, "direct_absorption_at_589_nm_per_μm": 0, "efficiency_of_an_ideal_solar_cell_0.5_μm_thick_by_direct_absorption_percent": 0.0}, "ground_state": {"method": "r²SCAN+rVV10", "program": "dft", "energy_above_hull_meV_per_atom": 8, "magnetic_order": "none"}, "notes_on_the_results": {"notes": ["Every transition is moved up by 0.54 eV, which makes the least direct gap 4.97 eV, as in HSE06. The band gap in HSE06 is 4.83 eV, and without phonons nothing is absorbed between the two.", "The transition across r²SCAN+rVV10's least direct gap, at the zone-boundary point k = (0.5, 0, 0), is allowed: its Kane energy 2|p|²/m is 1.62 eV, as a mean over polarisations. That is summed over the 2 transitions within about 0.03 eV of the lowest. Another strong transition lies only 0.09 eV higher, and isn't counted.", "The polarisations' onsets lie close together: their spread, from where one reaches 1 per μm to where all do, is 0.06 eV.", "Up to 12 eV, the mean ε₂, smoothed by 0.1 eV, has peaks of 5.3 at 5.6 eV, 5.7 at 6.7 eV and 4.1 at 9.8 eV.", "Spin–orbit coupling, which is left out, narrows the least direct gap by 1.14 eV, and may move the onsets by as much.", "The remaining notes are on the crystal's structure and ground state.", "Learned potentials relaxed some other structures of this formula and put them higher, and DFT didn't calculate them, so one may still be lower."]}, "run_times": {"this_property": ["HSE06 single point with band energies (20 atoms, 8 k-points, bands at 4 k-points): 25 s on 16 vCPUs (Intel Xeon).", "r²SCAN+rVV10 single point with independent-particle optics (20 atoms, 36 k-points, 188 bands, k·p interpolation between the k-points): 27 s on 16 vCPUs (AMD EPYC).", "r²SCAN+rVV10 single point with independent-particle optics (20 atoms, 36 k-points, 1 k-point for the optics, 51 empty bands): 26 s on 16 vCPUs (Intel Xeon).", "Together these used 21 vCPU-minutes."]}}